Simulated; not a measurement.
{"formula": "Sr2AgBr5", "space_group": "C2/c", "property": "electric field gradients and quadrupole couplings", "method": {"name": "r²SCAN+rVV10", "program": "dft", "known_error": "In our tests on 74 crystals, 83 quadrupole couplings of various elements lay typically 10% from the measured ones, and within 25% four times in five, though small ones can be far off."}, "notes": ["The gradients are for atoms at rest. Vzz is the tensor's principal value of largest size. A coupling is the size of eQVzz/h, for the isotope's tabulated quadrupole moment Q (Stone, IAEA, INDC(NDS)-0833, 2021). A site's number counts its element's sites in the structure's order.", "The remaining notes are on the crystal's structure and ground state.", "r²SCAN+rVV10 puts Cu's and Ag's filled d levels too high, so such a compound's gap is typically 1 to 2 eV too narrow, and can close."], "caution": "Some of these results are doubtful; see the notes after them.", "structure": {"cell": {"a": 16.637, "b": 7.109, "c": 7.974, "beta": 96.53}, "sites": [["Ag", "4c", 0.25, 0.25, 0], ["Sr", "8f", 0.1042, 0.2235, 0.5752], ["Br", "4e", 0, 0.0731, 0.25], ["Br", "8f", 0.0874, 0.379, 0.9265], ["Br", "8f", 0.2195, 0.0831, 0.3161]], "relaxed_in": "r²SCAN+rVV10", "starting_structure": "a guess, made by putting other elements into another crystal's structure, and relaxing or resizing it with learned potentials"}, "values": {"sites": {"Ag": {"Vzz_1e21_V_per_m2": 2.6, "asymmetry": 0.88}, "Sr": {"Vzz_1e21_V_per_m2": -2.43, "asymmetry": 0.75, "isotope": "87Sr", "quadrupole_coupling_size_MHz": 17.9, "highest_NQR_line_MHz": 2.84}, "Br1": {"Vzz_1e21_V_per_m2": 6.4, "asymmetry": 0.41, "Vzz_axis": "at 30° to its shortest bond (to Sr)", "isotope": "79Br", "quadrupole_coupling_size_MHz": 47.8, "highest_NQR_line_MHz": 24.5}, "Br2": {"Vzz_1e21_V_per_m2": -6.86, "asymmetry": 0.62, "Vzz_axis": "at 79° to its shortest bond (to Ag)", "isotope": "79Br", "quadrupole_coupling_size_MHz": 51.2, "highest_NQR_line_MHz": 27.2}, "Br3": {"Vzz_1e21_V_per_m2": 8.92, "asymmetry": 0.7, "Vzz_axis": "at 30° to its shortest bond (to Ag)", "isotope": "79Br", "quadrupole_coupling_size_MHz": 66.6, "highest_NQR_line_MHz": 35.9}}}, "ground_state": {"method": "r²SCAN+rVV10", "program": "dft", "energy_above_hull_meV_per_atom": 0, "magnetic_order": "none"}, "notes_on_the_results": {"notes": ["By Löwdin's projections, Br1's p orbital along the axis of Vzz holds 1.79 electrons, and the two across it 1.82 each on average; Br2's p orbital along the axis of Vzz holds 1.86 electrons, and the two across it 1.80 each on average; Br3's p orbital along the axis of Vzz holds 1.80 electrons, and the two across it 1.84 each on average. These counts move charge from anions to cations, so they compare only between sites with like neighbours, and to about 0.03 electron. In our tests an imbalance of under 0.2 electron followed the gradient poorly.", "Where the asymmetry is near 1, Vzz's sign and axis say little."]}, "run_times": {"this_property": ["r²SCAN+rVV10 single point with electric field gradients (16 atoms, 100 k-points): 11 s on 16 vCPUs (Intel Xeon).", "r²SCAN+rVV10 single point (16 atoms, 100 k-points): 21 s on 16 vCPUs (Intel Xeon).", "Together these used 8.5 vCPU-minutes."]}}